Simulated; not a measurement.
{"formula": "Li3Sb", "space_group": "P6_3/mmc", "property": "Bader charges", "method": {"name": "r²SCAN, with Bader's analysis of the density", "program": "our DFT code", "known_error": "In our tests on over 100 crystals, our DFT code's and VASP's mean charges of an element differed by 0.01 e in the median, and by about 0.3 e at most, in perchlorates, where our DFT code's match a calculation with all the electrons."}, "notes": ["A Bader charge is not an oxidation state: in a salt it's usually smaller, and in an alloy it also counts how the atoms share the space.", "Our own script averages the atoms' charges, and gives any maximum of the density on a bond between two like atoms of a non-metal or metalloid to those atoms.", "The values leave out spin–orbit coupling.", "The remaining notes are on the crystal's structure and ground state.", "With spin–orbit coupling a gap in r²SCAN is usually too narrow, so it needn't be nearer the real one than the gap without."], "caution": "The crystal's structure or ground state is in some doubt; see the notes after the results.", "structure": {"cell": {"a": 4.679, "c": 8.329}, "sites": [["Li", "2b", 0, 0, 0.25], ["Li", "4f", "1/3", "2/3", 0.5877], ["Sb", "2c", "1/3", "2/3", 0.25]], "relaxed_in": "r²SCAN", "starting_structure": "a measured one from the Crystallography Open Database"}, "values": {"mean_charges_e": {"Li": 0.86, "Sb": -2.59}, "mean_basin_volumes_Å3": {"Li": 4.2, "Sb": 66.5}}, "ground_state": {"method": "r²SCAN", "program": "our DFT code", "energy_above_hull_meV_per_atom": 0, "magnetic_order": "none"}, "notes_on_the_results": {"notes": ["The remaining notes are on the crystal's structure and ground state.", "Without spin–orbit coupling, a narrow gap in r²SCAN of a compound of Sb, Te, Hg or Tl can be too wide as well as too narrow."]}, "run_times": {"this_property": ["Our DFT code, r²SCAN single point with Bader charges (8 atoms, 320 k-points): 6 s on 4 vCPUs (AMD EPYC)."]}}